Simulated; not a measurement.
{"formula": "Rb2UO4", "space_group": "I4/mmm", "property": "lattice thermal conductivity", "of": {"temperature_K": 300}, "method": {"name": "the phonons' Boltzmann equation with three-phonon, four-phonon and isotope scattering, and wave-like tunnelling between branches, on forces from r²SCAN", "program": "The DFT code, phono3py 4.13 and FourPhonon 1.3, with our own scripts for the force constants", "known_error": "In our test of r²SCAN near 300 K on 44 crystals that are bonded in three dimensions, it lay typically 13% above single crystals' measured values and 50% above polycrystals', and one in ten was off by a factor of 2."}, "notes": ["The crystal is taken as perfectly ordered, and any mixing of its elements on one kind of site, as in a solid solution, would usually lower the conductivity, and greatly if their masses differ widely.", "The conductivity is a mean over directions, for the perfect lattice as it is at 0 K, whether or not that survives to this temperature.", "The force constants were fitted to the forces in 98 randomly displaced supercells, with Born charges found by perturbation theory with r²SCAN.", "The strongest bonds set the cubic forces' share, which says little of a loosely held atom.", "The carriers' medians are weighted by the heat that each mode carries, and that of the free path needn't be the product of the other two. These medians follow whichever modes still carry the heat, so more scattering can raise them.", "The carriers' speed along a direction is only its part that way, and the figures that name no direction are of the mean.", "Branches are counted from the lowest at each wavevector.", "The phonons' mesh has 1,690 wavevectors, and a listed mode's share of the heat is that of all its equivalent wavevectors together. The modes nearest Γ also stand for the longer waves that the mesh misses, so their shares, and those of the lowest frequencies, depend on the mesh. The four-phonon rates are sampled at random, so the lifetime and share of a mode that is scattered mostly that way can be far off.", "Tunnelling between branches is in the conductivity, and is left out of the shares of the heat and of the medians.", "Wavevectors q are in the reciprocal axes of the conventional cell.", "The vibrations are calculated without spin–orbit coupling, which can shift them with such heavy atoms.", "The remaining notes are on the crystal's structure and ground state.", "Where empty 5f levels set the gap, that in r²SCAN can be far narrower than a hybrid functional's, and we haven't tested it against measurement.", "With spin–orbit coupling a gap in r²SCAN is usually too narrow, so it needn't be nearer the real one than the gap without."], "caution": "Some of these results are doubtful; see the notes after them.", "values": {"conductivity_W_per_m_K": 3.4, "conductivity_by_axis_W_per_m_K": {"a": 4.3, "b": 4.3, "c": 1.6}, "isotopically_pure_conductivity_W_per_m_K": 3.5, "conductivity_in_100_nm_grains_W_per_m_K": 2.9, "conductivity_by_axis_within_one_100_nm_grain_W_per_m_K": {"a": 3.7, "b": 3.7, "c": 1.2}, "frequency_below_which_heat_is_carried_in_100_nm_grains_cm-1": {"50%": 82, "90%": 412}, "percent_of_heat_by_the_lowest_three_branches_in_100_nm_grains": 49, "lattice_thermal_diffusivity_mm2_per_s": 1.8, "isochoric_heat_capacity_MJ_per_m3_K": 1.89, "heat_carriers": {"median_free_path_nm": 8.6, "median_speed_km_per_s": 2.4, "median_lifetime_ps": 4.5, "percent_of_heat_capacity_that_carries_half_the_heat": 3.8}, "heat_carriers_along_the_best_direction": {"median_speed_km_per_s": 2.0, "median_lifetime_ps": 4.1, "percent_of_heat_capacity_that_carries_half_the_heat": 2.7}, "heat_carriers_along_the_worst_direction": {"median_speed_km_per_s": 2.0, "median_lifetime_ps": 7.8, "percent_of_heat_capacity_that_carries_half_the_heat": 0.37}, "frequency_below_which_heat_is_carried_cm-1": {"50%": 59, "90%": 377}, "percent_of_heat_by_frequency_cm-1": {"0 to 100": 61, "100 to 200": 16, "200 to 300": 8, "300 to 400": 6, "400 to 500": 2, "500 to 600": 2, "over 600": 5}, "percent_of_heat_by_branch": {"1": 22, "2": 20, "3": 14, "4": 1, "5": 1, "6": 2, "7 to 21": 39}, "modes_that_carry_the_most_heat": [{"branch": 3, "at": "q = (1/13, 0, 1/5)", "equivalent_wavevectors": 8, "frequency_cm-1": 30, "speed_km_per_s": 4.4, "lifetime_ps": 19, "percent_of_heat": 2.6}, {"branch": 3, "at": "q = (1/13, 0, 0)", "equivalent_wavevectors": 4, "frequency_cm-1": 29, "speed_km_per_s": 4.6, "lifetime_ps": 19, "percent_of_heat": 1.8}, {"branch": 2, "at": "q = (1/13, 0, 1/5)", "equivalent_wavevectors": 8, "frequency_cm-1": 18, "speed_km_per_s": 2.8, "lifetime_ps": 27, "percent_of_heat": 1.6}, {"branch": 1, "at": "q = (1/13, 0, 0)", "equivalent_wavevectors": 4, "frequency_cm-1": 8, "speed_km_per_s": 1.4, "lifetime_ps": 130, "percent_of_heat": 1.2}, {"branch": 1, "at": "q = (1/13, 0, 1/5)", "equivalent_wavevectors": 8, "frequency_cm-1": 16, "speed_km_per_s": 2.3, "lifetime_ps": 31, "percent_of_heat": 1.1}, {"branch": 2, "at": "q = (1/13, 1/13, 1/5)", "equivalent_wavevectors": 8, "frequency_cm-1": 28, "speed_km_per_s": 2.9, "lifetime_ps": 21, "percent_of_heat": 1.1}, {"branch": 3, "at": "q = (1/13, 1/13, 1/5)", "equivalent_wavevectors": 8, "frequency_cm-1": 38, "speed_km_per_s": 4.0, "lifetime_ps": 9.5, "percent_of_heat": 1.1}, {"branch": 2, "at": "q = (1/13, 0, 4/5)", "equivalent_wavevectors": 8, "frequency_cm-1": 36, "speed_km_per_s": 3.7, "lifetime_ps": 15, "percent_of_heat": 1.0}], "heat_capacity_weighted_anharmonic_linewidth_percent_of_frequency": 3.2, "cubic_forces_at_classical_thermal_displacements_percent_of_harmonic": 17, "four_phonon_percent_of_heat_carrying_phonons_scattering": 15, "tunnelling_percent_of_conductivity": 6}, "structure": {"cell": {"a": 4.363, "c": 13.939}, "sites": [["Rb", "4e", 0, 0, 0.3468], ["U", "2a", 0, 0, 0], ["O", "4c", 0, 0.5, 0], ["O", "4e", 0, 0, 0.1384]], "relaxed_in": "r²SCAN", "starting_structure": "a calculated one from the Materials Project"}, "ground_state": {"method": "r²SCAN", "program": "dft", "energy_above_hull_meV_per_atom": 0, "magnetic_order": "none"}, "notes_on_the_results": {"notes": ["The conductivity would be 21% higher without four-phonon scattering, and 2% lower in the relaxation-time approximation.", "Our own correction for the longest sound waves, which phono3py's mesh samples poorly, gives 6% of the conductivity.", "The grains' walls are taken to scatter every phonon. The conductivity in grains includes 0.19 W/(m K) of tunnelling, which was calculated again with the walls' scattering added to the modes' widths. The values by axis within one grain include tunnelling.", "Tunnelling isn't calculated again for the mean values without four-phonon scattering and with one isotope of each element, but is held at 0.19 W/(m K).", "By the fitted force constants, the lowest optical mode at Γ is 79 cm⁻¹, moving the atoms mostly perpendicular to c, with 100% of its kinetic energy on Rb; and the lowest mode of the waves that double the cell, at the zone-boundary point q = (0, 0, 1), is 22 cm⁻¹, moving the atoms mostly perpendicular to c, with 56% of its kinetic energy on U, 30% on Rb and 15% on O. Under 40 cm⁻¹ the fit can be off by tens of cm⁻¹, and can hide a weak instability. A mode can be low because its atoms are heavy, so these shares needn't show which atom is held most loosely.", "A separate calculation of its harmonic spectrum, by frozen waves, found no imaginary mode at its own wavevectors.", "The remaining notes are on the crystal's structure and ground state.", "Learned potentials relaxed some other structures of this formula and put them higher, and DFT didn't calculate them, so one may still be lower."]}, "run_times": {"this_property": ["Drawing of randomly displaced supercells: 1 s on 4 vCPUs (Intel Xeon).", "r²SCAN single point, 102 runs: from 17 s (21 atoms, 2×2×2 k-mesh) to 79 s (35 atoms, 12 k-points) on 4 vCPUs (AMD EPYC), summing to 70 min.", "r²SCAN DFPT permittivity and Born charges with their ground state (7 atoms, 147 k-points, 256-point k-mesh for the field's response in a reduced basis, 448-point k-mesh for the sum of the electric susceptibility): 3.2 min on 4 vCPUs (AMD EPYC).", "phono3py and FourPhonon, phonon Boltzmann transport with three-phonon scattering and randomly sampled four-phonon processes, after a fit of force constants to given forces (7 atoms, 1,690 three-phonon q-points): 5.3 min on 16 vCPUs (AMD EPYC).", "Together these used 6.3 vCPU-hours."]}}